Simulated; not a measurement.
{"material": "amorphous SiO₂/largely crystalline HfO₂ with an oxide layer of 75% Tl and 25% La", "family": "dipole layers between amorphous silica and largely crystalline hafnia", "design": {"dopant": "Tl", "codopant": "La", "share": 25}, "added_cations_1e14_per_cm2": {"La": 1.81, "Tl": 5.44}, "method": "Learned potentials made this structure. NEP89 quenched the two films, and PET-MAD relaxed them, and then, with every mass set to 25 u, melted the middle of the stack at 5000 K, held it at 3200 K for 4.5 ps, cooled it to 1400 K in 9 ps and then to 100 K, and relaxed it. r²SCAN at 500 eV (PAW, Γ point, dipole correction) then relaxed it for up to 12 steps, towards 0.12 eV/Å. Atoms tagged 0 stayed where the potentials put them, and those tagged 2 moved as one body. The undoped stacks' and crystalline oxides' values were calculated beforehand in the DFT code, with the same PAW files. A threshold shift is the vacuum step of a blank, which is the same stack with a layer of HfO₂, less this stack's.", "check_against_measurements": "This method missed its check: for six elements, differences between mean shifts were 0.32 V off, where 0.25 was allowed and predicting no change gives 0.44. That supports a large change's direction, and not its size. The other quantities are unchecked. No measured shift was compared for Tl.", "limits": "There is no silicon channel, gate metal or fixed charge, and the layer was put at the interface by hand. The potentials have no explicit long-range electrostatics. PET-MAD's energies favour large dipoles more than r²SCAN's do, so it probably exaggerates differences between layers. The slab's free faces can set its gap. The melt's height is fixed by an assumed volume for each oxide, which the added thickness mostly repeats.", "note": "This is one small glass. Its step scatters from glass to glass by 0.6 to 1.2 V, depending on the layer, so only the mean of many is a prediction. A state's shares are as the DFT code divides it among the atoms, and another division would give other shares.", "zero_of_the_shifts": "The blank only adds HfO₂ to HfO₂, which should shift nothing, yet its vacuum step lies 0.26 ± 0.05 V from that of the stack with no layer, for an unknown cause. So the zero of these shifts is unsure by about that much, and those from the blank were mostly more negative than the measured ones.", "threshold_shift_of_all_cells_V": {"mean": -1.09, "standard_error": 0.087, "cells": 125, "mean_from_the_stack_with_no_layer": -0.82}, "r2SCAN": {"vacuum_step_hafnia_less_silica_eV": -0.465, "slab_gap_eV": 3.277, "highest_filled_state_shares": {"O": 0.6, "Si": 0.02, "Hf": 0.02, "Tl": 0.35, "La": 0.02}, "lowest_empty_state_shares": {"O": 0.33, "Si": 0.01, "Hf": 0.13, "Tl": 0.4, "La": 0.13}, "threshold_shift_V": -1.212, "largest_force_left_eV_per_angstrom": 0.274, "dopants": {"La": {"effective_coordination_number": 3.87, "oxygen_bond_angstrom": 2.33, "share_of_its_oxygens_on_Si": 0.56, "share_of_its_oxygens_on_Hf": 0.56}, "Tl": {"effective_coordination_number": 3.88, "oxygen_bond_angstrom": 2.679, "share_of_its_oxygens_on_Si": 0.7, "share_of_its_oxygens_on_Hf": 0.45}}, "Si_O_Si_bridges": 43, "oxygens_on_one_Si": 10, "O_O_bonds": 0}, "structure_from_the_learned_potentials": {"cell_angstrom": [10.5, 10.5, 29.0], "elements": "O O O O Si O O Si Si Si O O Si O O O O Si Si O O O O O Si Si O Si O O O O O Si Si Si O Si Si Si Si O O O O O O Si O O O O O O O O O O Si Si Si O O Si O O Si O O O Si O O O Hf O O Hf O O O Hf O O Hf O Hf Hf O O O O Hf Hf Hf O O O Hf Hf O O O O O O O Hf Hf Hf Hf O O Hf Hf O O O O Hf O O Hf Hf O Hf O Hf O O O Hf O O O O O O Hf O O O O O Tl La O Tl Tl O O La O Tl O Tl O Tl", "tags": "01001011111001110110111010011010100000000111001001101010000100000110111021211212122221222112111221122222221111111222111112112112121212122222121111111111111111", "positions_angstrom": [[6.782, 2.084, 7.356], [7.912, 8.866, 10.389], [2.41, 1.189, 8.154], [6.141, 0.869, 5.117], [1.222, 6.136, 12.073], [6.708, 7.78, 6.385], [9.909, 9.978, 12.306], [10.257, 0.723, 11.381], [10.437, 5.415, 9.641], [3.578, 7.712, 16.137], [5.502, 6.335, 12.299], [4.824, 8.987, 5.238], [7.979, 6.825, 6.803], [6.645, 10.399, 12.267], [4.474, 6.159, 9.816], [1.294, 5.876, 10.454], [10.348, 5.186, 8.038], [2.407, 0.43, 9.602], [8.194, 7.423, 9.696], [9.706, 1.882, 7.759], [1.142, 0.561, 10.601], [1.582, 1.486, 15.404], [9.434, 6.547, 10.225], [5.014, 4.557, 7.554], [6.546, 9.716, 10.832], [10.426, 5.354, 6.423], [1.465, 5.712, 5.971], [0.436, 3.484, 11.627], [2.276, 9.369, 9.125], [2.702, 5.34, 8.249], [10.103, 3.949, 10.306], [10.083, 3.88, 5.866], [10.245, 2.132, 12.218], [9.359, 0.531, 8.593], [7.016, 2.098, 5.744], [4.957, 0.007, 5.845], [5.346, 5.989, 5.295], [6.513, 0.741, 8.213], [1.21, 9.049, 7.877], [5.143, 7.518, 5.905], [9.977, 2.309, 6.212], [6.921, 6.499, 10.013], [0.741, 9.106, 14.346], [0.426, 4.766, 12.666], [9.336, 6.486, 5.928], [7.905, 10.429, 8.232], [3.544, 1.143, 10.528], [2.366, 6.455, 7.122], [0.948, 1.643, 5.878], [5.384, 8.53, 10.741], [6.179, 0.54, 9.82], [7.331, 5.355, 6.992], [0.385, 7.475, 12.384], [8.602, 1.874, 5.404], [4.099, 3.559, 9.766], [1.222, 7.476, 7.667], [6.362, 3.542, 5.343], [3.753, 7.246, 6.768], [2.174, 0.802, 6.558], [5.548, 6.871, 10.794], [5.979, 4.816, 6.273], [10.334, 9.829, 8.152], [5.356, 10.391, 7.442], [4.13, 4.898, 8.87], [1.809, 9.721, 6.529], [2.658, 6.218, 12.757], [3.518, 2.73, 11.041], [3.577, 0.885, 5.737], [9.208, 0.913, 10.161], [4.333, 3.017, 12.394], [10.157, 8.654, 13.25], [8.545, 7.534, 8.123], [7.642, 5.552, 22.057], [10.313, 4.936, 16.814], [2.39, 6.671, 22.354], [0.805, 7.037, 18.322], [4.23, 4.969, 18.411], [9.392, 1.42, 22.355], [9.584, 9.264, 19.944], [7.64, 8.078, 21.865], [6.48, 3.398, 18.051], [4.14, 4.088, 23.454], [4.132, 2.831, 21.87], [5.89, 8.044, 23.816], [2.39, 1.423, 22.355], [9.41, 1.48, 20.204], [5.892, 6.67, 22.348], [4.139, 9.337, 23.451], [2.393, 5.237, 23.883], [0.196, 1.996, 17.89], [0.807, 9.745, 18.007], [0.637, 8.078, 21.867], [7.704, 8.259, 19.779], [1.059, 10.164, 15.984], [4.172, 0.583, 19.635], [5.893, 5.236, 23.877], [0.638, 2.829, 21.872], [9.305, 2.932, 15.328], [0.558, 3.04, 16.283], [5.891, 1.42, 22.353], [9.391, 2.793, 23.825], [2.388, 8.045, 23.823], [5.89, 10.484, 23.88], [2.391, 10.486, 23.881], [4.14, 0.306, 22.061], [7.64, 2.828, 21.869], [3.89, 7.501, 17.769], [7.557, 2.544, 19.614], [9.337, 10.417, 18.205], [0.608, 2.612, 19.761], [4.256, 7.908, 19.739], [2.325, 1.612, 20.176], [7.976, 8.932, 17.976], [0.64, 9.333, 23.452], [7.641, 9.333, 23.45], [9.391, 10.483, 23.882], [1.157, 4.499, 19.205], [4.204, 1.39, 17.857], [5.843, 1.61, 20.268], [1.021, 8.518, 19.669], [9.01, 6.724, 20.005], [7.641, 0.303, 22.063], [4.459, 3.274, 17.349], [2.436, 5.684, 17.891], [9.39, 8.041, 23.82], [9.971, 5.485, 18.68], [9.052, 3.904, 19.44], [7.642, 4.086, 23.45], [8.785, 8.075, 13.841], [9.389, 5.236, 23.879], [2.621, 6.372, 15.975], [0.641, 4.085, 23.456], [2.853, 9.467, 19.76], [5.889, 2.796, 23.821], [5.503, 9.497, 19.614], [0.641, 0.302, 22.062], [0.642, 5.55, 22.063], [2.389, 2.795, 23.827], [9.392, 6.669, 22.35], [4.132, 8.08, 21.867], [2.481, 3.831, 16.85], [4.139, 5.554, 22.062], [4.809, 7.397, 15.129], [2.477, 6.909, 20.185], [3.962, 1.276, 14.374], [7.5, 2.072, 16.05], [6.031, 6.941, 20.141], [8.754, 5.641, 14.488], [6.91, 2.331, 11.83], [2.891, 9.153, 15.943], [9.557, 0.073, 16.199], [4.356, 5.285, 13.942], [1.965, 3.147, 11.271], [7.123, 9.464, 14.611], [5.257, 3.413, 15.536], [3.38, 8.7, 12.947], [7.829, 1.254, 18.115], [6.468, 5.888, 17.736]]}, "structure_after_r2SCAN": {"cell_angstrom": [10.5, 10.5, 29.0], "elements": "O O O O Si O O Si Si Si O O Si O O O O Si Si O O O O O Si Si O Si O O O O O Si Si Si O Si Si Si Si O O O O O O Si O O O O O O O O O O Si Si Si O O Si O O Si O O O Si O O O Hf O O Hf O O O Hf O O Hf O Hf Hf O O O O Hf Hf Hf O O O Hf Hf O O O O O O O Hf Hf Hf Hf O O Hf Hf O O O O Hf O O Hf Hf O Hf O Hf O O O Hf O O O O O O Hf O O O O O Tl La O Tl Tl O O La O Tl O Tl O Tl", "tags": "01001011111001110110111010011010100000000111001001101010000100000110111021211212122221222112111221122222221111111222111112112112121212122222121111111111111111", "positions_angstrom": [[6.782, 2.084, 7.356], [7.9, 8.848, 10.408], [2.41, 1.189, 8.154], [6.141, 0.869, 5.117], [1.346, 6.178, 11.982], [6.708, 7.78, 6.385], [9.928, 10.008, 12.341], [10.291, 0.729, 11.388], [10.419, 5.417, 9.638], [4.085, 8.102, 15.769], [5.73, 6.338, 12.205], [4.824, 8.987, 5.238], [7.979, 6.825, 6.803], [6.585, 10.379, 12.261], [4.44, 6.148, 9.831], [1.29, 5.929, 10.36], [10.348, 5.186, 8.038], [2.422, 0.424, 9.595], [8.179, 7.424, 9.681], [9.706, 1.882, 7.759], [1.175, 0.534, 10.612], [2.072, 1.678, 14.979], [9.372, 6.504, 10.252], [5.014, 4.557, 7.554], [6.526, 9.711, 10.826], [10.426, 5.354, 6.423], [1.465, 5.712, 5.971], [0.499, 3.5, 11.609], [2.289, 9.363, 9.112], [2.702, 5.34, 8.249], [10.116, 3.958, 10.318], [10.083, 3.88, 5.866], [10.296, 2.151, 12.21], [9.359, 0.531, 8.593], [7.016, 2.098, 5.744], [4.957, 0.007, 5.845], [5.346, 5.989, 5.295], [6.513, 0.741, 8.213], [1.21, 9.049, 7.877], [5.143, 7.518, 5.905], [9.977, 2.309, 6.212], [6.874, 6.516, 9.836], [0.961, 9.144, 14.243], [0.578, 4.807, 12.603], [9.336, 6.486, 5.928], [7.905, 10.429, 8.232], [3.58, 1.12, 10.502], [2.366, 6.455, 7.122], [0.948, 1.643, 5.878], [5.369, 8.529, 10.66], [6.182, 0.545, 9.813], [7.331, 5.355, 6.992], [0.501, 7.523, 12.29], [8.602, 1.874, 5.404], [4.124, 3.532, 9.715], [1.222, 7.476, 7.667], [6.362, 3.542, 5.343], [3.753, 7.246, 6.768], [2.174, 0.802, 6.558], [5.569, 6.878, 10.718], [5.979, 4.816, 6.273], [10.334, 9.829, 8.152], [5.356, 10.391, 7.442], [4.13, 4.898, 8.87], [1.809, 9.721, 6.529], [2.825, 6.266, 12.537], [3.55, 2.713, 10.999], [3.577, 0.885, 5.737], [9.241, 0.902, 10.163], [4.386, 3.026, 12.324], [10.297, 8.664, 13.241], [8.545, 7.534, 8.123], [8.21, 5.842, 21.682], [11.289, 5.255, 16.549], [2.958, 6.961, 21.978], [1.356, 7.363, 17.971], [4.711, 5.377, 17.919], [9.96, 1.71, 21.98], [10.123, 9.566, 19.65], [8.208, 8.368, 21.49], [6.994, 3.894, 17.893], [4.708, 4.377, 23.078], [4.7, 3.121, 21.495], [6.459, 8.334, 23.441], [2.958, 1.712, 21.98], [9.996, 1.756, 19.806], [6.46, 6.96, 21.973], [4.708, 9.626, 23.076], [2.961, 5.527, 23.508], [0.895, 2.309, 17.522], [1.29, 10.055, 17.667], [1.205, 8.368, 21.492], [8.267, 8.53, 19.419], [1.448, 10.427, 15.673], [4.734, 0.887, 19.263], [6.462, 5.526, 23.502], [1.206, 3.118, 21.497], [9.917, 3.373, 15.06], [1.208, 3.329, 15.887], [6.46, 1.71, 21.978], [9.959, 3.082, 23.45], [2.956, 8.334, 23.448], [6.458, 10.774, 23.505], [2.96, 10.776, 23.506], [4.708, 0.595, 21.686], [8.208, 3.118, 21.494], [4.253, 7.868, 17.395], [8.1, 2.921, 19.262], [9.881, 10.822, 18.003], [1.214, 2.949, 19.403], [4.771, 8.185, 19.359], [2.906, 1.916, 19.816], [8.498, 9.388, 17.694], [1.208, 9.623, 23.077], [8.209, 9.622, 23.075], [9.96, 10.773, 23.506], [1.82, 4.811, 18.884], [4.765, 1.748, 17.499], [6.435, 1.875, 19.895], [1.578, 8.82, 19.345], [9.589, 7.0, 19.626], [8.209, 0.593, 21.688], [5.114, 3.631, 17.018], [2.878, 5.974, 17.34], [9.958, 8.331, 23.444], [10.604, 5.766, 18.342], [9.721, 4.171, 19.097], [8.21, 4.376, 23.075], [8.96, 8.053, 13.876], [9.958, 5.525, 23.504], [3.105, 6.8, 15.468], [1.209, 4.374, 23.081], [3.382, 9.781, 19.403], [6.458, 3.085, 23.446], [5.998, 9.775, 19.19], [1.209, 0.591, 21.687], [1.211, 5.84, 21.688], [2.958, 3.085, 23.452], [9.961, 6.959, 21.975], [4.7, 8.37, 21.492], [3.177, 4.154, 16.196], [4.708, 5.844, 21.687], [5.39, 7.752, 14.884], [2.996, 7.251, 19.867], [4.511, 1.284, 14.418], [8.241, 2.212, 15.563], [6.576, 7.233, 19.752], [8.405, 5.727, 13.375], [6.848, 2.32, 11.795], [3.38, 9.531, 15.497], [10.019, 0.514, 15.911], [4.513, 5.383, 13.869], [1.996, 3.126, 11.181], [7.21, 9.45, 14.718], [5.913, 3.77, 15.227], [3.307, 8.891, 12.629], [8.395, 1.699, 17.733], [7.015, 6.26, 17.314]]}, "run_times": ["melt and quench of 2 cells with the learned potential PET-MAD, 64 runs (158 atoms): 2,806 to 4,915 s each on 4 vCPUs (AMD EPYC, Intel Xeon).", "r²SCAN relaxation, 125 runs (158 atoms): 82 to 870 s each on 16 vCPUs (AMD EPYC, Intel Xeon).", "HSE06 single point, 4 runs (158 atoms): 416 to 994 s each on 16 vCPUs (AMD EPYC, Intel Xeon)."]}